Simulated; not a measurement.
{"formula": "Cs2Ce2SeS3", "space_group": "P3m1", "property": "band gap and magnetic moments under pressure", "method": {"name": "r²SCAN+rVV10, from cells of slightly less and more volume with the shape and atoms relaxed, at 0 K", "program": "dft", "known_error": "In our tests of r²SCAN on nine mostly stiff crystals without moments, the gap's dE/d ln V was on average 1.0 eV from the measured one and its dE/dP 7 meV per GPa, though a soft crystal's error per GPa can be many times that, and those tests say nothing of a magnet's slopes."}, "notes": ["The remaining notes are on the crystal's structure and ground state.", "r²SCAN leaves the 4f electron of trivalent Ce at the Fermi level, which can make an insulator a metal. A partly filled 4f shell has several states in r²SCAN, and a calculation can end in one that is up to 0.1 eV per atom above the lowest.", "Beside the open 4f shell of trivalent Ce, Eu or Yb, the gap in r²SCAN+rVV10 usually opens at the 4f levels, and was 4 to 8 times too narrow in our tests on five oxides.", "r²SCAN+rVV10 can choose the wrong magnetic order, or give one to a crystal that really has none."], "caution": "Some of these results are doubtful; see the notes after them.", "structure": {"cell": {"a": 4.289, "c": 16.176}, "sites": [["Cs", "1a", 0, 0, 0], ["Cs", "1b", "1/3", "2/3", 0.4924], ["Ce", "1c", "2/3", "1/3", 0.246], ["Ce", "1c", "2/3", "1/3", 0.7538], ["Se", "1a", 0, 0, 0.6514], ["S", "1a", 0, 0, 0.3379], ["S", "1b", "1/3", "2/3", 0.1536], ["S", "1b", "1/3", "2/3", 0.8452]], "relaxed_in": "r²SCAN+rVV10", "starting_structure": "a calculated one from the Open Quantum Materials Database"}, "values": {"gap_slope_with_pressure_meV_per_GPa": null, "gap_slope_with_log_volume_eV": null, "least_direct_gap_slope_with_log_volume_eV": null, "log_moment_slope_with_log_volume": null, "hydrostatic_bulk_modulus_GPa": null}, "ground_state": {"method": "r²SCAN+rVV10", "program": "dft", "energy_above_hull_meV_per_atom": 2, "band_gap_eV": 0.78, "magnetic_order": "ferrimagnetic"}, "notes_on_the_results": {"notes": ["The moments end in another state, even with no strain, so the numbers that follow may be far off, and don't count as results. With 2% less and more volume (steps of 0.02 in ln V), and the shape and atoms relaxed, in the same magnetic order, the pressure changes by +0.84 and −0.77 GPa, which is a bulk modulus of 40.2 GPa. Each 1% of volume changes a by 0.33% and c by 0.33%. The r²SCAN+rVV10 gap changes by −33 meV when squeezed and by +137 meV when stretched. Those make no single slope. The squeezed side alone gives a dE/d ln V of 1.66 eV and the stretched side 6.83, and neither counts as a result. The least direct gap changes by −32 meV when squeezed and by +135 meV when stretched. Those make no single slope. The squeezed side alone gives a dE/d ln V of 1.58 eV and the stretched side 6.76, and neither counts as a result. The integral of the spin density's size, which is 0.28 μB per atom, changes by −0.25% when squeezed and by +0.12% when stretched, but some spins turn over, so no slope is given.", "Its elastic constants didn't settle whether the structure is mechanically stable, and these results are for it with its symmetry kept.", "The remaining notes are on the crystal's structure and ground state.", "Its opposed Ce moments are equal, as in an antiferromagnet, and it counts as ferrimagnetic only because no symmetry relates their sites."]}, "run_times": {"this_property": ["r²SCAN+rVV10 relaxation in a fixed cell, 7 runs (8 atoms, 225 k-points, spin-polarised): from 1.9 min to 5.4 min (both of those: 3 steps) on 16 vCPUs (Intel Xeon), summing to 24 min.", "r²SCAN+rVV10 single point with band energies, 6 runs (8 atoms, 225 k-points, bands at 28 k-points, spin-polarised): 67 s to 4.7 min each on 16 vCPUs, summing to 13 min.", "Together these used 9.8 vCPU-hours."]}}